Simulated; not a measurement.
{"formula": "Bi2CuScS5", "space_group": "Cmc2_1", "property": "refractive index and optical absorption", "method": {"name": "r²SCAN by independent particles, moved to HSE06's gap, without excitons, local fields, phonons or spin–orbit coupling", "program": "dft", "known_error": "In our tests on 54 crystals with direct gaps over 1.2 eV, it missed the refractive index measured below the gap by 3% on average, while Abbe numbers were about a quarter too high, and absorption near the edge was often only half the measured."}, "notes": ["If p, d or f levels of Bi form a band edge, spin–orbit coupling mixes them, which can brighten a weak or forbidden transition, though not one that parity forbids, and can shrink the spread between polarisations.", "The onsets share the error of HSE06's gap. In our tests on 56 compounds of Tl, Pb or Bi, HSE06 without spin–orbit coupling missed the measured gap by 0.5 eV on average, and was usually too wide.", "The remaining notes are on the crystal's structure and ground state.", "r²SCAN puts Cu's and Ag's filled d levels too high, so such a compound's gap is typically 0.6 to 1.1 eV too narrow, and can close.", "With spin–orbit coupling a gap in r²SCAN is usually too narrow, so it needn't be nearer the real one than the gap without."], "caution": "Some of these results are doubtful; see the notes after them.", "values": {"refractive_index_at_long_wavelengths": 2.98, "electronic_permittivity": 8.9, "refractive_index_at_589_nm": 3.45, "refractive_index_at_589_nm_by_polarisation": {"along a": 3.51, "along b": 3.38, "along c": 3.45}, "birefringence_at_long_wavelengths": 0.12, "birefringence_at_589_nm": 0.13, "abbe_number": null, "onset_of_direct_absorption_at_1_per_μm_eV": 2.04, "onset_above_band_gap_eV": 0.36, "onset_of_direct_absorption_at_10_per_μm_eV": 2.67, "direct_absorption_at_589_nm_per_μm": 1.4, "efficiency_of_an_ideal_solar_cell_0.5_μm_thick_by_direct_absorption_percent": 17.4}, "structure": {"cell": {"a": 3.858, "b": 18.015, "c": 11.898}, "sites": [["Bi", "4a", 0, 0.092, 0], ["Bi", "4a", 0, 0.1474, 0.4049], ["Cu", "4a", 0, 0.4264, 0.1854], ["Sc", "4a", 0, 0.1989, 0.7363], ["S", "4a", 0, 0.0593, 0.7858], ["S", "4a", 0, 0.2911, 0.389], ["S", "4a", 0, 0.3099, 0.0961], ["S", "4a", 0, 0.3462, 0.7497], ["S", "4a", 0, 0.4934, 0.0234]], "relaxed_in": "r²SCAN", "starting_structure": "a calculated one from the Alexandria database"}, "ground_state": {"method": "r²SCAN", "program": "dft", "energy_above_hull_meV_per_atom": 21, "magnetic_order": "none"}, "notes_on_the_results": {"notes": ["Every transition is moved up by 0.61 eV, which makes the least direct gap 1.68 eV, as in HSE06. That is also its band gap.", "The transition across r²SCAN's least direct gap, at Γ, is forbidden or nearly so: its Kane energy 2|p|²/m is under 0.01 eV. The first transition at that point whose mean Kane energy is 1 eV or more lies 1.48 eV higher.", "Direct absorption that is under 1 per μm, but can still matter in a thick piece, begins at the least direct gap of 1.68 eV.", "Some polarisation reaches 1 per μm at 2.00 eV, and at 2.18 eV all of them do, a spread of 0.18 eV. By axis, it is first reached at 2.02 eV along a, 2.18 eV along b and 2.00 eV along c.", "Up to 9 eV, the mean ε₂, smoothed, has a peak of 13 at 4.2 eV.", "Light of 589 nm lies above the direct gap, so the index there is the real part of a complex one, which we haven't tested and which can change fast with the wavelength. The mean index rises by 0.4876 from 656 to 486 nm, for an Abbe number of 5.0, which doesn't count, since the crystal absorbs at or near those wavelengths.", "Sunlight (AM1.5G) offers 23.0 mA/cm² above the band gap of 1.68 eV, of which a film 500 nm thick on a mirror, with no reflection at its front, absorbs 13.8. With only the radiative loss of a perfect absorber with that gap, a film's efficiency would be 17.4%.", "Spin–orbit coupling, which is left out, narrows the least direct gap by 0.36 eV, and may move the onsets by as much. The absorption at 589 nm could then be much stronger. A solar cell's efficiency could be far from this one."]}, "run_times": {"this_property": ["HSE06 single point with band energies (18 atoms, 60 k-points, bands at 4 k-points): 63 s on 32 vCPUs (AMD EPYC).", "r²SCAN single point with independent-particle optics, 2 runs (18 atoms, 81 k-points): 66 s (1 k-point for the optics, 37 empty bands) and 18 min (87 empty bands) on 4 vCPUs (AMD EPYC).", "Together these used 1.9 vCPU-hours."]}}